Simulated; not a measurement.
{"formula": "CoSiF6", "space_group": "R-3", "property": "lattice thermal conductivity", "of": {"temperature_K": 600}, "method": {"name": "the phonons' Boltzmann equation with three-phonon, four-phonon and isotope scattering but none by spins, and wave-like tunnelling between branches, on forces from r²SCAN+U", "program": "The DFT code, phono3py 4.13 and FourPhonon 1.3, with our own scripts for the force constants", "known_error": "In our test of r²SCAN near 300 K on 7 crystals with such strongly damped phonons, it was typically a factor of 1.4 from the measured value, and mostly too low. None of those was a metal or a magnet, or held hydrogen."}, "notes": ["The crystal is taken as perfectly ordered, and any mixing of its elements on one kind of site, as in a solid solution, would usually lower the conductivity, and greatly if their masses differ widely.", "The conductivity is a mean over directions, for the perfect lattice as it is at 0 K, whether or not that survives to this temperature.", "The force constants were fitted to the forces in 84 randomly displaced supercells, with Born charges found by perturbation theory with PBEsol+U, on the crystal as relaxed in that, with a U of 3.32 eV on Co.", "The forces are those of the antiferromagnetic state that was calculated, at 0 K. Heat that the spins carry is left out, and so is their scattering of phonons. That scattering would lower the lattice's part, above all where the spins are disordered. In our test at 300 K, MnF₂, MnO and MnTe, and NiO and Fe₂O₃ with a U, came out at 0.7 to 1.4 times their measured conductivities, but Cr₂O₃ at 3.4 times.", "The strongest bonds set the cubic forces' share, which says little of a loosely held atom.", "The carriers' medians are weighted by the heat that each mode carries, and that of the free path needn't be the product of the other two. These medians follow whichever modes still carry the heat, so more scattering can raise them.", "Branches are counted from the lowest at each wavevector.", "The phonons' mesh has 1,089 wavevectors, and a listed mode's share of the heat is that of all its equivalent wavevectors together. The modes nearest Γ also stand for the longer waves that the mesh misses, so their shares, and those of the lowest frequencies, depend on the mesh. The four-phonon rates are sampled at random, so the lifetime and share of a mode that is scattered mostly that way can be far off.", "Tunnelling between branches is in the conductivity, and is left out of the shares of the heat and of the medians.", "The heat capacity and the diffusivity too are the vibrations' alone.", "Wavevectors q are in the reciprocal axes of the conventional cell.", "The remaining notes are on the crystal's structure and ground state.", "In our tests on five chlorides and bromides, the gap in r²SCAN with a U was up to 1.5 eV too narrow. We have tested no fluoride, whose gap may be several eV too narrow.", "r²SCAN+U can choose the wrong magnetic order, or give one to a crystal that really has none."], "caution": "Some of these results are doubtful; see the notes after them.", "structure": {"cell": {"a": 4.904, "c": 12.834}, "sites": [["Co", "3a", 0, 0, 0], ["Si", "3b", 0, 0, 0.5], ["F", "18f", 0.0376, 0.4009, 0.2427]], "relaxed_in": "r²SCAN+U (U = 2.3 eV on Co)", "starting_structure": "a calculated one from the Alexandria database"}, "values": {"conductivity_W_per_m_K": 3.0, "conductivity_by_axis_W_per_m_K": {"a": 2.7, "b": 2.7, "c": 3.5}, "isotopically_pure_conductivity_W_per_m_K": 3.0, "conductivity_in_100_nm_grains_W_per_m_K": 2.6, "conductivity_by_axis_within_one_100_nm_grain_W_per_m_K": {"a": 2.3, "b": 2.3, "c": 3.0}, "frequency_below_which_heat_is_carried_in_100_nm_grains_cm-1": {"50%": 72, "90%": 401}, "percent_of_heat_by_the_lowest_three_branches_in_100_nm_grains": 79, "lattice_thermal_diffusivity_mm2_per_s": 0.86, "isochoric_heat_capacity_MJ_per_m3_K": 3.42, "heat_carriers": {"median_free_path_nm": 11, "median_speed_km_per_s": 3.5, "median_lifetime_ps": 3.0, "percent_of_heat_capacity_that_carries_half_the_heat": 1.1}, "frequency_below_which_heat_is_carried_cm-1": {"50%": 64, "90%": 280}, "percent_of_heat_by_frequency_cm-1": {"0 to 100": 77, "100 to 200": 10, "200 to 300": 3, "300 to 400": 1, "400 to 500": 1, "500 to 600": 2, "600 to 700": 0, "over 700": 5}, "percent_of_heat_by_branch": {"1": 37, "2": 31, "3": 14, "4": 1, "5": 3, "6": 2, "7 to 24": 12}, "modes_that_carry_the_most_heat": [{"branch": 1, "at": "q = (1/11, 0, 0)", "equivalent_wavevectors": 6, "frequency_cm-1": 20, "speed_km_per_s": 4.3, "lifetime_ps": 22, "percent_of_heat": 6.6}, {"branch": 2, "at": "q = (1/11, 0, 0)", "equivalent_wavevectors": 6, "frequency_cm-1": 26, "speed_km_per_s": 5.4, "lifetime_ps": 9.2, "percent_of_heat": 4.3}, {"branch": 3, "at": "q = (1/11, 0, 0)", "equivalent_wavevectors": 6, "frequency_cm-1": 36, "speed_km_per_s": 5.9, "lifetime_ps": 4.6, "percent_of_heat": 2.6}, {"branch": 2, "at": "q = (0, 1/11, 1/3)", "equivalent_wavevectors": 6, "frequency_cm-1": 35, "speed_km_per_s": 4.4, "lifetime_ps": 7.9, "percent_of_heat": 2.6}, {"branch": 3, "at": "q = (0, 0, 1/3)", "equivalent_wavevectors": 2, "frequency_cm-1": 47, "speed_km_per_s": 5.2, "lifetime_ps": 9.8, "percent_of_heat": 2.0}, {"branch": 1, "at": "q = (0, 1/11, 1/3)", "equivalent_wavevectors": 6, "frequency_cm-1": 29, "speed_km_per_s": 3.0, "lifetime_ps": 12, "percent_of_heat": 1.9}, {"branch": 1, "at": "q = (1/11, 1/11, 0)", "equivalent_wavevectors": 6, "frequency_cm-1": 30, "speed_km_per_s": 3.0, "lifetime_ps": 14, "percent_of_heat": 1.7}, {"branch": 2, "at": "q = (1/11, 1/11, 1/3)", "equivalent_wavevectors": 6, "frequency_cm-1": 42, "speed_km_per_s": 4.0, "lifetime_ps": 7.2, "percent_of_heat": 1.5}], "heat_capacity_weighted_anharmonic_linewidth_percent_of_frequency": 4.8, "cubic_forces_at_classical_thermal_displacements_percent_of_harmonic": 21, "four_phonon_percent_of_heat_carrying_phonons_scattering": 24, "tunnelling_percent_of_conductivity": 15}, "ground_state": {"method": "r²SCAN+U", "program": "dft", "energy_above_hull_meV_per_atom": 0, "magnetic_order": "antiferromagnetic", "kind_of_order_is_decided_in_this_method": false}, "notes_on_the_results": {"notes": ["The conductivity would be 31% higher without four-phonon scattering, and unchanged in the relaxation-time approximation.", "Our own correction for the longest sound waves, which phono3py's mesh samples poorly, gives 10% of the conductivity.", "The grains' walls are taken to scatter every phonon. The conductivity in grains includes 0.44 W/(m K) of tunnelling, which was calculated again with the walls' scattering added to the modes' widths. The values by axis within one grain include tunnelling.", "Tunnelling isn't calculated again for the mean values without four-phonon scattering and with one isotope of each element, but is held at 0.44 W/(m K).", "By the fitted force constants, the lowest optical mode at Γ is 132 cm⁻¹, with 100% of its kinetic energy on F; and the lowest mode of the waves that double the cell, at q = (0, 1/2, 1), is 80 cm⁻¹, with 47% of its kinetic energy on F, 39% on Co and 14% on Si. A mode can be low because its atoms are heavy, so these shares needn't show which atom is held most loosely.", "At 600 K its phonons are strongly damped. Heat then also shifts their frequencies, which is left out, and can change the value by a third or more.", "A separate calculation of its harmonic spectrum, by frozen waves, found no imaginary mode at its own wavevectors.", "The remaining notes are on the crystal's structure and ground state.", "The magnetic order is undecided, since the lowest states are too close to rank with confidence."]}, "run_times": {"this_property": ["Drawing of randomly displaced supercells: 2 s on 4 vCPUs (Intel Xeon).", "r²SCAN+U single point, 88 runs (spin-polarised): from 17 s (48 atoms, 6 k-points) to 3.8 min (64 atoms, 2×2×2 k-mesh) on 16 vCPUs (AMD EPYC), summing to 66 min.", "PBEsol+U single point, 4 runs (16 atoms, spin-polarised): from 6 s to 8 s (both of those: 32 k-points, light settings) on 4 vCPUs (AMD EPYC), summing to 28 s.", "PBEsol+U single point (16 atoms, 256 k-points, spin-polarised): 7 s on 16 vCPUs (AMD EPYC).", "PBEsol+U search for the lowest filling of the orbitals, 2 runs (16 atoms, 16 k-points, spin-polarised, light settings): 4 to 12 s each on 4 vCPUs (AMD EPYC).", "PBEsol+U relaxation (16 atoms, 50 k-points, spin-polarised, 7 steps): 14 s on 4 vCPUs (AMD EPYC).", "PBEsol+U single point with band energies, 2 runs (16 atoms, 256 k-points, spin-polarised): 13 s (bands at 78 k-points) and 15 s (bands at 43 k-points) on 16 vCPUs (AMD EPYC).", "PBEsol+U DFPT permittivity and Born charges with their ground state (16 atoms, 50 k-points, further k-points of its own for the field's response, spin-polarised): 23 s on 16 vCPUs (AMD EPYC).", "phono3py and FourPhonon, phonon Boltzmann transport with three-phonon scattering and randomly sampled four-phonon processes, after a fit of force constants to given forces (8 atoms, 1,089 three-phonon q-points): 3.1 min on 16 vCPUs (AMD EPYC).", "Together these used 19 vCPU-hours."]}}